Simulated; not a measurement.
{"formula": "SrNi2B2", "space_group": "Cmcm", "property": "surface energy and work function", "of": {"face": "(1 1 0)", "termination": "SrNi2, with 2 B at 0.45 Å beneath it as cut"}, "method": {"name": "r²SCAN on a slab", "program": "dft", "known_error": "In our r²SCAN tests, work functions were 0.2 eV too low on average and up to 0.7 (37 faces of 16 crystals), and five elements' mean surface energies within 21% of measurement; compounds' are untested."}, "notes": ["The slab has no spin, so any moment that Ni would take up at the face is left out.", "The surface stress is rough: in our test on one face of a metal, it went from 0.8 to 1.9 N/m with the mesh and the thickness.", "The slab is bare and stoichiometric. A learned potential (PET-OMat) chose its cut and starting positions, from which r²SCAN relaxed it, with its middle held. A reconstruction may have been missed, and no other thickness was tried."], "caution": "Some of these results are doubtful; see the notes after them.", "values": {"surface_energy_J_per_m2": 1.87, "work_function_eV": 3.33, "tensile_surface_stress_averaged_over_directions_N_per_m": -0.1, "outer_atoms_move_out_from_slab_middle_A": {"Sr": 0.41, "Ni": -0.13}}, "structure": {"cell": {"a": 6.135, "b": 4.741, "c": 10.312}, "sites": [["Sr", "4c", 0, 0.208, 0.25], ["Ni", "8e", 0.2041, 0, 0], ["B", "8f", 0, 0.3243, 0.5235]], "relaxed_in": "r²SCAN", "starting_structure": "a guess, made by putting other elements into another crystal's structure, and relaxing or resizing it with learned potentials", "slab": {"atoms": 30, "thickness_A": 11.3, "surface_cell": {"a": 3.88, "b": 10.31, "gamma": 90.0}}}, "ground_state": {"method": "r²SCAN", "program": "dft", "energy_above_hull_meV_per_atom": 0, "magnetic_order": "none"}, "notes_on_the_results": {"notes": ["Those differ slightly, which adds to the error of any difference between the runs, and can by itself fail a check.", "The cut breaks 10.0 Ni–B (2.00 Å), 10.0 Ni–Ni (2.44 to 2.50 Å) and 10.0 Sr–Ni (3.03 Å) bonds per nm², besides 10.0 Sr–B (3.44 Å) contacts, for the two new faces together.", "Another cut of this face gives 1.74 J/m²."]}, "run_times": {"this_property": ["The learned potential PET-OMat, first guess at the structure, which DFT may not use (10 atoms): 10 s on 4 vCPUs (AMD EPYC).", "The learned potential PET-OMat, screening and relaxations of candidate slabs, 3 runs (at most 112 atoms): from 88 s (1 face) to 7.8 min (12 faces) on 16 vCPUs, summing to 12 min.", "r²SCAN relaxation in a fixed cell, 4 runs (cell with vacuum): from 26 s (30 atoms, 40 k-points, 5 steps) to 2.2 min (30 atoms, 40 k-points, 6 steps) on 16 vCPUs, summing to 4.3 min.", "r²SCAN single point (40 atoms, 108 k-points, cell with vacuum): 3.9 min on 16 vCPUs (Intel Xeon).", "r²SCAN single point, 6 runs: from 27 s (10 atoms, 1,512 k-points) to 2.3 min (30 atoms, 84 k-points, cell with vacuum) on 16 vCPUs, summing to 5.8 min.", "Together these used 7.0 vCPU-hours.", "These runs were for 4 cuts of its faces together."]}}